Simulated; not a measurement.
{"property": "binding of a point defect to a dislocation", "host": "AlN", "host_structure": "wurtzite", "dislocation": "threading edge (a-type) dislocation", "burgers_vector": "1/3⟨11-20⟩, 3.11 Å long", "line": "[0001]", "glide_plane": "{1-100}", "form": "4 ring (rings as seen along the line)", "defect": "Mg in place of Al", "series": ["Substitutes for Al, and its vacancy, at the threading edge (a-type) dislocation (4 ring) in AlN, by defect", "Mg in place of Al at the dislocations of AlN, by dislocation"], "definition": "The defect's energy in the perfect crystal less that at its best place found at the core, each over the same cell without it, so that a positive value means attraction. The defect is defined by the atoms added and removed, and may take any shape. The main value has the Fermi level at the middle of each method's own gap, and on each side the charge that HSE06 makes stable there, among those found. The cores' own bands keep their filling.", "cell": "A periodic cell of 680 atoms, 10.0 Å long along the line, has two straight dislocations of opposite sign. Each lies 18 Å from the nearest other, and the cell was strained to cancel its mean stress, except along the line. One dislocation takes the defect.", "method": "Plane-wave PAW DFT in our DFT code, at 0 K, with no vibrations or spin–orbit coupling. Every run has a cutoff of 330 eV (the middle of its fade, and below the program's default for many elements) and Gaussian smearing of 0.01 eV. r²SCAN relaxed the structures, at its own lattice. The values in HSE06 and a dielectric-dependent r²SCAN hybrid (23.6% exact exchange, which is 1/ε∞ in r²SCAN) are single points on those. Each supercell's energy follows our DFT code's search for lower electronic states, magnetic ones included. The reference is a perfect supercell of 672 atoms with the same length along the line. Forces are under 0.02 eV/Å, at the k-point (¼, ¼, ¼). Charged cells have Kumagai and Oba's correction, with r²SCAN's static permittivity (a mean of 8.2), and the two cells are aligned by the potential at the atoms farthest from the cores. A charge counts only where our own test finds its carriers bound to the defect, and not spread through the cell or along a core. A carrier that only a hybrid's own relaxation would trap is missed.", "search": "At the core the learned potential PET-MAD made 63 relaxations, from unlike sites and from random leaps. At each charge of the main search another learned potential relaxed 42 starts. DFT relaxed 13 structures: the lowest of those and some sites picked for their strain or bonding, and at other charges its own lowest. The perfect crystal was searched likewise, with 4 in DFT.", "known_errors": "This kind of calculation missed its small check against measurements. In Si, r²SCAN binds neutral O 44% and neutral B 90% more strongly than measured, and neutral Au 53% more weakly, though measurements average over sites. A weaker check of sites, mostly against images of nitride alloys, passed with 9 of 10: in eight cases in GaN, AlN and diamond (four from one experiment) r²SCAN puts the solute on the observed side of the core, as its size alone would, and in GaN it picks the dislocation that gathers more Al, but not the one that gathers more Mg. Binding energies in other hosts, and the charge levels, are unchecked. In 15 repeats, a cell with 1.8 times the atoms changed r²SCAN's binding by 0.025 eV (3%) on average, and by up to 0.08 eV (20%) for a charged dopant in GaAs. In 5, a longer line changed it by 0.016 eV (1%) on average. In 29 random cases, two searches from different seeds, one twice as wide and neither with exchanges of atoms, gave main values within 0.05 eV in 25. For a vacancy and an interstitial in SiC they differed by 0.6 and 0.7 eV (19 and 66%). In 6 cases the energy at some charge differed by over 0.1 eV, so the other charges and the levels are less sure. On 67 bindings in 14 semiconductors, r²SCAN in VASP differed by 0.024 eV (2%) on average, and at most by 0.18 eV (43%), for Cu in InP. That leaves out five in which VASP ended in another spin state, and those in which it gave no value. In 58 tests of r²SCAN, PBEsol and RPBE on small cells, these settings gave forces within 0.5% of those at 600 eV with the default cores.", "doubts": ["Some of these results are doubtful; see the notes after them."], "charge": {"at_the_core": -1, "in_the_perfect_crystal": -1}, "binding_energy_eV": {"r²SCAN": 1.6, "HSE06": 1.57, "dielectric-dependent r²SCAN hybrid": 1.69}, "agreement": "All find attraction. They span 0.12 eV, or 7% of their mean size.", "by_charge": {"+1": {"r²SCAN at the core": "leaves holes in a band", "r²SCAN in the perfect crystal": "leaves holes in a band"}, "0": {"r²SCAN at the core": "5 N at 2.19–2.31 Å, 1.0 μB", "r²SCAN in the perfect crystal": "4 N at 2.00–2.17 Å, 1.0 μB", "binding_eV": {"r²SCAN": 2.21, "HSE06": 2.22}}, "−1": {"r²SCAN at the core": "5 N at 2.19–2.35 Å, 0.0 μB", "r²SCAN in the perfect crystal": "4 N at 2.02–2.05 Å, 0.0 μB", "binding_eV": {"r²SCAN": 1.6, "HSE06": 1.57}}}, "charge_levels": {"about": "Transitions between the charges that count, in eV above the perfect crystal's valence edge, so with no shallow, hydrogen-like ones. HSE06 has only the charges that r²SCAN makes stable in or near its gap, at the core or in the crystal. The core's are given only within the window in which the clean core stays neutral, as judged by the clean array's bands and by opening a bond to trap two carriers, with like trials of one. Here it's narrowed by a deeper trap, which separate runs found by relaxing a guest's charged form without the guest.", "r²SCAN": {"crystal's_gap": 4.91, "in_the_perfect_crystal": {"0/−1": 0.3}, "window": [0.56, 3.09], "at_the_core": {"0/−1": 0.91}, "binding_eV_with_the_Fermi_level_at_the_window's_ends": [1.95, 1.6]}, "HSE06": {"crystal's_gap": 5.59, "in_the_perfect_crystal": {"0/−1": 0.65}, "window": [0.63, 3.72], "at_the_core": {"0/−1": 1.3}, "binding_eV_with_the_Fermi_level_at_the_window's_ends": [2.22, 1.57]}}, "by_place": {"about": "r²SCAN's binding at each unlike place that it relaxed, with the charge −1 there and in the perfect crystal.", "columns": ["x from the core's middle (Å)", "y", "the clean site's volume (% over the crystal's)", "nearest atoms", "binding (eV)"], "rows": [[0.0, 0.3, 8.5, "5 N at 2.19–2.35 Å", 1.6], [-1.8, 1.5, 12.4, "3 N at 2.04–2.14 Å", 1.38], [1.7, 1.4, 11.4, "4 N at 2.05–2.38 Å", 1.33], [-3.5, 0.7, 7.3, "4 N at 2.06–2.20 Å", 0.83], [13.2, -0.7, -1.1, "4 N at 2.01–2.04 Å", -0.05, "between the dislocations"], [0.0, -2.5, -8.9, "4 N at 1.94–1.99 Å", -0.52]]}, "structures_in_r²SCAN": {"about": "Of the main states. Atoms are given in Å from the guest, with z along the line, and at the core y normal to {1-100}. The crystal's nearest neighbours are 1.89 Å apart. A Löwdin charge depends on its basis, and suits only a comparison of the two places.", "clean_core": {"period_ang": 4.98, "in_4.98_ang_of_line": {"rings_of_3_4_5_or_7_atoms": {"4": 2}, "atoms_without_their_four_usual_neighbours": {"Al bonded to 5 N": 1, "N bonded to 5 Al": 1}}, "shortest_and_longest_bonds_ang": {"Al–N": [1.82, 2.23]}, "least_and_greatest_bond_angle_deg": [71, 149]}, "at_the_core": {"ang_from_the_core's_middle": 0.3, "side": "level with its middle", "clean_site's_Voronoi_volume_percent_over_the_crystal's": 8.5, "clean_site's_neighbours": {"N": 5}, "electron's_potential_energy_at_the_clean_site_over_the_far_atoms'_eV": -1.18, "nearest_atoms": "5 N at 2.19–2.35 Å", "ang_off_its_site": 0.11, "host_atoms_that_moved_over_0.3_bonds": 0, "Lowdin_charge_e": 1.65, "moment_added_to_the_cell_muB": 0.0, "charge_correction_eV": 0.05, "atoms": ["Mg 0.00 0.00 0.00", "N -1.32 -1.68 -0.49", "N 1.34 -1.69 -0.49", "N 1.92 1.15 -0.43", "N -1.94 1.17 -0.43", "N -0.01 0.00 2.35", "Al 0.00 -2.75 0.13", "N 0.02 -0.03 -2.87", "Al 1.81 1.12 -2.30", "Al -1.25 -1.72 -2.31", "Al 1.27 -1.73 -2.31", "Al -1.86 1.15 -2.29", "Al 1.70 2.89 0.16", "Al -1.73 2.91 0.16", "Al -1.24 -1.68 2.68"]}, "in_the_perfect_crystal": {"nearest_atoms": "4 N at 2.02–2.05 Å", "ang_off_its_site": 0.03, "host_atoms_that_moved_over_0.3_bonds": 0, "Lowdin_charge_e": 1.65, "moment_added_to_the_cell_muB": 0.0, "charge_correction_eV": 0.06, "atoms": ["Mg 0.00 0.00 0.00", "N 0.00 1.93 -0.61", "N 1.67 -0.96 -0.61", "N -1.67 -0.97 -0.61", "N 0.00 0.00 2.05", "N 0.00 0.00 -3.05", "Al 0.00 1.81 -2.46", "Al -1.57 -0.90 -2.46", "Al 1.57 -0.90 -2.46", "Al -1.55 -0.89 2.52", "Al 1.55 -0.89 2.52", "Al 0.00 1.78 2.52", "Al -3.11 -0.01 0.02", "Al 1.54 2.70 0.02", "Al -1.54 2.70 0.02", "Al 1.57 -2.69 0.02", "Al 3.11 -0.01 0.02", "Al -1.57 -2.69 0.02"]}}, "notes_on_the_results": {"doubts": ["With the guest replaced by Al again, the dislocation relaxed up to 0.23 eV below the clean cell in r²SCAN. In every method such a fall is taken off the binding of each state whose core has changed in that way, which the main one's hasn't. A state that is only about halfway there is unsure by the whole fall, and a level includes any difference between its two charges' falls."]}, "run_times": ["r²SCAN relaxation of the host alone in the dipole's cell, with a search for lower electronic states, in our DFT code (680 atoms): 462 s on 16 vCPUs (AMD EPYC).", "a search of a defect's sites and shapes, with the learned potential PET-MAD, 2 runs (672 to 680 atoms): 155 to 335 s each on 16 vCPUs (AMD EPYC, Intel Xeon).", "r²SCAN relaxation of the defect in the dipole's cell, with a search for lower electronic states, in our DFT code, 13 runs (680 atoms): 468 to 2,865 s each on 16 vCPUs (AMD EPYC).", "relaxations with a learned potential, and not DFT, 6 runs (672 to 680 atoms): 5 to 26 s each on one shared H100.", "r²SCAN relaxation of the host after the guest has left, in the dipole's cell, with a search for lower electronic states, in our DFT code, 2 runs (680 atoms): 467 to 2,333 s each on 16 vCPUs (AMD EPYC, Intel Xeon).", "HSE06 single point of the defect in the dipole's cell, with a search for lower electronic states, in our DFT code, 2 runs (680 atoms): 41 to 51 s each on one H200.", "HSE06 single point of the host alone in the dipole's cell, with a search for lower electronic states, in our DFT code (680 atoms): 38 s on one H200.", "r²SCAN relaxation of carriers that the clean core traps, in the dipole's cell, with a search for lower electronic states, in our DFT code, 4 runs (680 atoms): 784 to 5,592 s each on 16 vCPUs (AMD EPYC, Intel Xeon).", "HSE06 single point of carriers that the clean core traps, in the dipole's cell, with a search for lower electronic states, in our DFT code (680 atoms): 1,411 s on 32 vCPUs (Intel Xeon).", "HSE06 single point of the host after the guest has left, in the dipole's cell, with a search for lower electronic states, in our DFT code (680 atoms): 1,830 s on 32 vCPUs (Intel Xeon).", "dielectric-dependent r²SCAN hybrid single point of the defect in the dipole's cell, with a search for lower electronic states, in our DFT code (680 atoms): 53 s on one H200.", "dielectric-dependent r²SCAN hybrid single point of the host alone in the dipole's cell, with a search for lower electronic states, in our DFT code (680 atoms): 60 s on one H200.", "r²SCAN relaxation of the host alone in the perfect supercell, with a search for lower electronic states, in our DFT code (672 atoms): 371 s on 16 vCPUs (AMD EPYC).", "r²SCAN relaxation of the defect in the perfect supercell, with a search for lower electronic states, in our DFT code, 4 runs (672 atoms): 563 to 4,685 s each on 16 vCPUs (AMD EPYC).", "HSE06 single point of the defect in the perfect supercell, with a search for lower electronic states, in our DFT code (672 atoms): 44 s on one H200.", "HSE06 single point of the host alone in the perfect supercell, with a search for lower electronic states, in our DFT code (672 atoms): 45 s on one H200.", "HSE06 single point of the defect in the perfect supercell, with a search for lower electronic states, in our DFT code (672 atoms): 45 s on one H100.", "dielectric-dependent r²SCAN hybrid single point of the defect in the perfect supercell, with a search for lower electronic states, in our DFT code (672 atoms): 53 s on one H200.", "dielectric-dependent r²SCAN hybrid single point of the host alone in the perfect supercell, with a search for lower electronic states, in our DFT code (672 atoms): 54 s on one H200."]}